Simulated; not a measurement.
{"formula": "Fr3La(AsO4)2", "space_group": "P-3m1", "property": "relaxed structure and formation energy", "method": {"name": "r²SCAN", "program": "dft", "known_error": "On oxides and halides in our tests, it missed measured formation enthalpies by 0.07 eV per atom and volumes by 1% on average."}, "notes": ["A learned potential took the relaxation's first steps, and DFT finished it. No distortion of lower symmetry was looked for, except any that an order of spins or orbitals brings, so the crystal may be unstable against one.", "The values with spin–orbit coupling rest on a further run, with no atom moved. All the others leave it out.", "The hull is built from a list of measured and predicted phases of these elements, in the same method. Most of those were relaxed by a learned potential and then loosely by DFT, which in a few left the potential's cell as it was.", "A label such as Fr1 counts that element's sites, in the structure's order.", "Our list of phases has no other structure of this formula, so none was compared.", "Nearly all the compounds of Fr from which the hull is built are copies of like elements' compounds, so a missing competing phase is likelier than usual.", "Francium has no stable isotope, so this crystal is radioactive.", "The gap in r²SCAN is typically 20 to 30% too narrow, by our tests."], "values": {"formation_energy_eV_per_atom": -2.155, "energy_above_hull_meV_per_atom": 0, "band_gap_eV": 4.53, "gap_is_direct": false, "least_direct_gap_eV": 4.56, "density_g_per_cm3": 6.15, "volume_Å3_per_atom": 20.93, "magnetic_order": "none", "formation_energy_with_spin_orbit_eV_per_atom": -2.155, "band_gap_with_spin_orbit_eV": 4.52, "least_direct_gap_with_spin_orbit_eV": 4.53, "dimensions_of_bonding": 3, "is_polar": false, "nearest_neighbours_Å": {"As–O": 1.67, "La–O": 2.4, "Fr–O": 2.94}, "neighbours": {"Fr1": "12 O (6 at 3.62 and 6 at 3.67 Å)", "Fr2": "7 O (1 at 2.94 and 6 at 3.23 Å) [6 more O at 3.84 to 3.94 Å]", "La": "6 O at 2.40 Å [LaO₆ octahedron]", "As": "4 O (1 at 1.67 and 3 at 1.71 Å) [AsO₄ tetrahedron]", "O1": "1 As at 1.67 Å and 4 Fr (1 at 2.94 and 3 at 3.67 Å)", "O2": "1 As at 1.71 Å, 1 La at 2.40 Å and 3 Fr (2 at 3.23 and 1 at 3.62 Å)"}, "shortest_distances_of_other_pairs_Å": {"Fr–As": 3.59}, "lowest_mixture_of_other_formulas": [{"formula": "Fr3AsO4", "space_group": "Pnma", "share_of_atoms": 0.571, "formation_energy_eV_per_atom": -1.785, "structure_is_by_analogy": true}, {"formula": "LaAsO4", "space_group": "P2_1/c", "share_of_atoms": 0.429, "formation_energy_eV_per_atom": -2.608, "structure_is_from": "the Materials Project"}], "energy_above_that_mixture_meV_per_atom": -17}, "structure": {"cell": {"a": 6.202, "c": 8.795}, "sites": [["Fr", "1a", 0, 0, 0], ["Fr", "2d", "1/3", "2/3", 0.2456], ["La", "1b", 0, 0, 0.5], ["As", "2d", "1/3", "2/3", 0.7213], ["O", "2d", "1/3", "2/3", 0.9108], ["O", "6i", 0.1842, 0.8158, 0.6549]], "relaxed_in": "r²SCAN", "before_relaxation": {"source": "a guess, made by putting other elements into another crystal's structure, with its cell estimated from like compounds, by learned potentials and a fit to DFT's volumes", "space_group": "P-3m1", "cell": {"a": 6.228, "c": 8.748}, "sites": [["Fr", "1a", 0, 0, 0], ["Fr", "2d", "1/3", "2/3", 0.2556], ["La", "1b", 0, 0, 0.5], ["As", "2d", "1/3", "2/3", 0.7305], ["O", "2d", "1/3", "2/3", 0.9234], ["O", "6i", 0.1831, 0.8169, 0.6611]]}}, "notes_on_the_results": {"notes": ["Through its 6 O, La shares corners with 6 As. Through its 4 O, As shares corners with 3 La. That count leaves out Fr.", "The formation energy is relative to bcc Fr (a calculated form, as the solid has never been made), double hcp La, black As (not its usual form) and O₂ molecules.", "The relaxed crystal is itself among the listed phases, one built by analogy with a form of Cs₃LaAs₂O₈.", "No moments survive from a start with parallel spins.", "The band gap is indirect, from A to Γ. The least direct gap lies at Γ."]}, "run_times": {"relaxation_and_ground_state": ["The learned potential PET-MAD, first guess at the structure, which DFT may not use (14 atoms): 18 s on 4 vCPUs (AMD EPYC).", "r²SCAN single point, 3 runs (14 atoms): from 14 s (36 k-points) to 41 s (36 k-points, spin-polarised) on 4 vCPUs (Intel Xeon), summing to 88 s.", "r²SCAN relaxation (14 atoms, 36 k-points, 8 steps): 82 s on 4 vCPUs (Intel Xeon).", "r²SCAN single point with band energies, 2 runs (14 atoms, 36 k-points): 28 s (bands at 31 k-points) and 53 s (bands at 46 k-points) on 4 vCPUs (Intel Xeon).", "r²SCAN+SOC single point with band energies (14 atoms, 36 k-points, bands at 10 k-points): 52 s on 16 vCPUs (Intel Xeon).", "Together these used 32 vCPU-minutes."]}}